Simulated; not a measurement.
{"formula": "Nb3RhC", "space_group": "Cmcm", "property": "plasma frequency and Fermi velocity", "method": {"name": "r²SCAN", "program": "The DFT code and BoltzTraP2 26.3.1", "known_error": "In our tests on 28 metals, its plasma frequencies missed the measured ones by 13% in the median and were mostly too high, most of all in the magnets Fe and FeSn, at 1.7 and 2.6 times the measured."}, "notes": ["BoltzTraP2 interpolated the bands from 1656 irreducible k-points. The sums over the Fermi surface are at 300 K, without spin–orbit coupling. The plasma frequency is Drude's, unscreened. All electrons are taken to have one mean free path λ, which isn't calculated. Correlations that make electrons heavier are left out."], "structure": {"cell": {"a": 3.117, "b": 11.052, "c": 8.655}, "sites": [["Nb", "4c", 0, 0.0465, 0.25], ["Nb", "8f", 0, 0.3705, 0.0512], ["Rh", "4c", 0, 0.7449, 0.25], ["C", "4a", 0, 0, 0]], "relaxed_in": "r²SCAN", "starting_structure": "a calculated one from the Alexandria database"}, "values": {"plasma_frequency_eV": 3.53, "rms_fermi_velocity_1e5_m_per_s": 3.07, "resistivity_times_mean_free_path_1e-16_ohm_m2": 13.2, "lowest_plasma_frequency_eV": 3.29, "highest_plasma_frequency_eV": 3.69, "resistivity_times_mean_free_path_along_best_axis_1e-16_ohm_m2": 12.3, "resistivity_times_mean_free_path_along_worst_axis_1e-16_ohm_m2": 14.6}, "ground_state": {"method": "r²SCAN", "program": "dft", "energy_above_hull_meV_per_atom": 53, "magnetic_order": "none"}, "notes_on_the_results": {"notes": ["The plasma frequency is 3.69 eV along a, 3.59 along c and 3.29 along b, with a root mean square of 3.53. On their own k-mesh, these sums have 0.75 states per eV and atom at the Fermi level.", "The resistivity times λ is 12.3 × 10⁻¹⁶ Ω m² along a, 12.8 along c and 14.6 along b, with a harmonic mean of 13.2."]}, "run_times": {"this_property": ["r²SCAN single point with band energies, 8 runs (10 atoms, 324 k-points): from 10 s (bands at 114 k-points) to 21 s (bands at 684 k-points) on 16 vCPUs (AMD EPYC), summing to 2.0 min.", "BoltzTraP2, band interpolation and Boltzmann transport, 4 runs (10 atoms, 8 bands): from 3 s (114 irreducible k-points) to 13 s (1,656 irreducible k-points) on 4 vCPUs (Intel Xeon), summing to 23 s.", "Together these used 34 vCPU-minutes."]}}